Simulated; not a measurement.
{"formula": "Ta2Fe3Co", "space_group": "R-3m", "property": "magnetic moments under pressure", "method": {"name": "r²SCAN, from cells of slightly less and more volume with the shape and atoms relaxed, at 0 K", "program": "dft", "known_error": "In our tests of r²SCAN on three strongly magnetic metals, the net moment's fall with pressure was within 12% of the measured one in two of them, but three times too small in YFe₂, and in 29 crystals whose d ln m/d ln V was 1 or more, another meta-GGA found no magnetic order in half, and typically differed by a factor of two in the rest."}, "notes": ["The values leave out spin–orbit coupling.", "The remaining notes are on the crystal's structure and ground state.", "r²SCAN puts the magnetic metals Cr, Fe and Co too low in energy beside many of their compounds, so one that has been made can seem unstable, most of all where that element is among its competing phases.", "r²SCAN can give a metal moments that are too large, or that the real one lacks, and can choose the wrong order."], "caution": "The crystal's structure or ground state is in some doubt; see the notes after the results.", "structure": {"cell": {"a": 4.775, "c": 11.981}, "sites": [["Ta", "6c", 0, 0, 0.3739], ["Fe", "9d", 0.5, 0, 0.5], ["Co", "3a", 0, 0, 0]], "relaxed_in": "r²SCAN", "starting_structure": "a calculated one from the Alexandria database"}, "values": {"log_moment_slope_with_log_volume": 1.55, "hydrostatic_bulk_modulus_GPa": 203}, "ground_state": {"method": "r²SCAN", "program": "dft", "energy_above_hull_meV_per_atom": 55, "magnetic_order": "antiferromagnetic", "kind_of_order_is_decided_in_this_method": false}, "notes_on_the_results": {"notes": ["With 2% less and more volume (steps of 0.02 in ln V), and the shape and atoms relaxed, in the same magnetic order, the pressure changes by +4.24 and −3.88 GPa, which is a bulk modulus of 203 GPa. Each 1% of volume changes a by 0.34% and c by 0.33%.", "The integral of the spin density's size, which is 1.58 μB per atom, changes by −3.16% when squeezed and by +3.04% when stretched, so d ln m/d ln V is 1.55.", "The remaining notes are on the crystal's structure and ground state.", "The magnetic order is undecided, since the lowest states are too close to rank with confidence.", "In its magnetic order, a distortion shifts atoms by up to 0.01 Å, which is averaged out in the structure that is given."]}, "run_times": {"this_property": ["r²SCAN relaxation in a fixed cell, 5 runs (12 atoms, 784 k-points, spin-polarised): from 17 s (2 steps) to 48 s (3 steps) on 16 vCPUs, summing to 2.9 min."]}}